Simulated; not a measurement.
{"formula": "Zr2Pt9Al", "space_group": "P4/mmm", "property": "Bader charges", "method": {"name": "r²SCAN, with Bader's analysis of the density", "program": "our DFT code", "known_error": "In our tests on over 100 crystals, our DFT code's and VASP's mean charges of an element differed by 0.01 e in the median, and by about 0.3 e at most, in perchlorates, where our DFT code's match a calculation with all the electrons."}, "notes": ["Sites are numbered by element in the order of the structure's list, and are given only where an element's atoms differ by 0.05 e or more.", "A Bader charge is not an oxidation state: in a salt it's usually smaller, and in an alloy it also counts how the atoms share the space.", "Our own script averages the atoms' charges, and gives any maximum of the density on a bond between two like atoms of a non-metal or metalloid to those atoms.", "Electrons between the atoms, as in an electride, count as an atom's unless the density has a maximum there.", "The values leave out spin–orbit coupling."], "structure": {"cell": {"a": 3.988, "c": 11.889}, "sites": [["Zr", "2g", 0, 0, 0.3281], ["Pt", "1c", 0.5, 0.5, 0], ["Pt", "2e", 0, 0.5, 0.5], ["Pt", "2h", 0.5, 0.5, 0.3303], ["Pt", "4i", 0, 0.5, 0.1608], ["Al", "1a", 0, 0, 0]], "relaxed_in": "r²SCAN", "starting_structure": "a calculated one from the Alexandria database"}, "values": {"mean_charges_e": {"Zr": 1.96, "Pt": -0.67, "Al": 2.08}, "charges_of_unlike_sites_e": {"Pt1": -0.66, "Pt2": -0.63, "Pt3": -0.65, "Pt4": -0.7}, "mean_basin_volumes_Å3": {"Zr": 11.3, "Pt": 17.9, "Al": 5.7}}, "ground_state": {"method": "r²SCAN", "program": "our DFT code", "energy_above_hull_meV_per_atom": 0, "magnetic_order": "none"}, "run_times": {"this_property": ["Our DFT code, r²SCAN single point with Bader charges (12 atoms, 486 k-points): 26 s on 4 vCPUs (AMD EPYC)."]}}